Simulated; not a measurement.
{"formula": "CsNpBS4", "space_group": "P2_1/m", "property": "refractive index and optical absorption", "method": {"name": "r²SCAN by independent particles, moved to HSE06's gap, without excitons, local fields, phonons or spin–orbit coupling", "program": "dft", "known_error": "We have no test on magnets, and in our tests on 54 other crystals with direct gaps over 1.2 eV, it missed the refractive index measured below the gap by 3% on average."}, "notes": ["Spin–orbit coupling, which is left out, splits a partly filled f shell, and may change the gap and this spectrum markedly.", "The onsets share the error of HSE06's gap. We have no test on such magnets, and in our tests on four magnetic dioxides of actinides HSE06 missed the measured gap by 0.3 eV on average.", "The remaining notes are on the crystal's structure and ground state.", "A partly filled 5f shell has several states in r²SCAN, and a calculation can end in one that is up to 0.1 eV per atom above the lowest, with another gap and another ranking of the magnetic orders.", "The ground state's moments on neptunium are the spins alone, without the orbital moments that spin–orbit coupling brings. The real moments on neptunium, and their order, may be quite different, or they may vanish.", "r²SCAN puts the filled 5f levels of neptunium too high and the empty ones too low, so the real gap may be much wider than r²SCAN's.", "r²SCAN can choose the wrong magnetic order, or give one to a crystal that really has none."], "caution": "Some of these results are doubtful; see the notes after them.", "structure": {"cell": {"a": 6.036, "b": 6.41, "c": 9.234, "beta": 106.06}, "sites": [["Cs", "2e", 0.2295, 0.25, 0.4345], ["Np", "2e", 0.6886, 0.25, 0.9539], ["B", "2e", 0.1485, 0.25, 0.8359], ["S", "2e", 0.1582, 0.25, 0.0479], ["S", "2e", 0.8395, 0.25, 0.7077], ["S", "4f", 0.3191, 0.0072, 0.8005]], "relaxed_in": "r²SCAN", "starting_structure": "a calculated one from the Alexandria database"}, "values": {"refractive_index_at_long_wavelengths": 2.47, "electronic_permittivity": 6.12, "refractive_index_at_589_nm": 2.57, "refractive_index_at_589_nm_by_polarisation": {"along b": 2.35, "at 38° from c": 2.46, "at 22° from a": 2.86}, "birefringence_at_long_wavelengths": 0.297, "birefringence_at_589_nm": 0.508, "abbe_number": null, "onset_of_direct_absorption_at_1_per_μm_eV": 1.63, "onset_above_band_gap_eV": 0.0, "onset_of_direct_absorption_at_10_per_μm_eV": 1.7, "direct_absorption_at_589_nm_per_μm": 7.2, "efficiency_of_an_ideal_solar_cell_0.5_μm_thick_by_direct_absorption_percent": 30.1}, "ground_state": {"method": "r²SCAN", "program": "dft", "energy_above_hull_meV_per_atom": 26, "magnetic_order": "ferromagnetic", "kind_of_order_is_decided_in_this_method": false}, "notes_on_the_results": {"notes": ["Every transition is moved up by 0.83 eV, which makes the least direct gap 1.63 eV, as in HSE06. That is also its band gap.", "The transition across r²SCAN's least direct gap, at Γ, is weak: its Kane energy 2|p|²/m is 0.37 eV, as a mean over polarisations. That is summed over the 2 transitions within about 0.03 eV of the lowest. The first transition at that point whose mean Kane energy is 1 eV or more lies 2.74 eV higher. But absorption is strong just above that gap, so the transition across the least direct gap doesn't describe the edge.", "Some polarisation reaches 1 per μm at 1.63 eV, and at 2.00 eV all of them do, a spread of 0.37 eV. The first polarisation lies along b and the last nearly perpendicular to the ab plane, 90° apart.", "Up to 9 eV, the mean ε₂, smoothed by 0.1 eV, has peaks of 2.8 at 1.8 eV, 3.1 at 3.7 eV and 7.6 at 8.5 eV.", "Light of 589 nm lies above the direct gap, so the index there is the real part of a complex one, which we haven't tested and which can change fast with the wavelength. The mean index doesn't rise from 656 nm to 486, where it is 2.49 and 2.46, so it has no Abbe number.", "Sunlight (AM1.5G) offers 24.7 mA/cm² above the band gap of 1.63 eV, of which a film 500 nm thick on a mirror, with no reflection at its front, absorbs 24.6. With only the radiative loss of a perfect absorber with that gap, a film's efficiency would be 30.1%. That is as uncertain as the absorption near the edge.", "The shift exceeds the gap that it corrects, so the strength of the absorption near the edge is uncertain. Where that absorption is strong, the index is uncertain too, even at long wavelengths. In a magnet one shift for all transitions is crude, and those within an ion's own shell, which colour many such crystals, are missing. Local fields, which are strong in a molecule or a molecular ion, would lower the index most along its bonds, and can halve the birefringence. With Np, spin–orbit coupling could lower the edge by anything from almost nothing to about 1.2 eV, and no value from this spectrum is corrected for that. If p, d or f levels of Np form a band edge, spin–orbit coupling mixes them, which can brighten a weak or forbidden transition, though not one that parity forbids, and can shrink the spread between polarisations. r²SCAN misplaces the f levels of Np, so the transitions from or to them are unreliable.", "The remaining notes are on the crystal's structure and ground state.", "The magnetic order is undecided, since the lowest states are too close to rank with confidence."]}, "run_times": {"this_property": ["HSE06 single point with band energies, 2 runs (14 atoms, 24 k-points, bands at 7 k-points, spin-polarised): 3.9 to 6.6 min each on 16 vCPUs.", "PBEsol+U single point, 2 runs (14 atoms, 12 k-points, spin-polarised): 14 to 31 s each on 4 vCPUs (Intel Xeon).", "PBEsol+U search for the lowest filling of the orbitals (14 atoms, 12 k-points, spin-polarised, light settings): 76 s on 4 vCPUs (Intel Xeon).", "r²SCAN single point with independent-particle optics, 2 runs (14 atoms, 120 k-points, spin-polarised): 35 s (1 k-point for the optics, 46 empty bands) and 6.5 min (87 empty bands, k·p interpolation between the k-points) on 16 vCPUs (AMD EPYC).", "Together these used 4.8 vCPU-hours."]}}